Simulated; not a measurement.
{"formula": "Ni3TeO6", "space_group": "R-3", "property": "Bader charges", "method": {"name": "r²SCAN+U (U = 2.4 eV on Ni), with Bader's analysis of the density", "program": "our DFT code", "known_error": "In our tests on over 100 crystals, our DFT code's and VASP's mean charges of an element differed by 0.01 e in the median, and by about 0.3 e at most, in perchlorates, where our DFT code's match a calculation with all the electrons."}, "notes": ["A Bader charge is not an oxidation state: in a salt it's usually smaller, and in an alloy it also counts how the atoms share the space.", "Our own script averages the atoms' charges, and gives any maximum of the density on a bond between two like atoms of a non-metal or metalloid to those atoms.", "The values leave out spin–orbit coupling.", "The remaining notes are on the crystal's structure and ground state.", "In our tests on oxides of divalent Mn or Ni, the gap in r²SCAN with a U was mostly too narrow, by up to 1.8 eV.", "r²SCAN+U can choose the wrong magnetic order, or give one to a crystal that really has none."], "values": {"mean_charges_e": {"Ni": 1.37, "Te": 3.41, "O": -1.25}, "mean_basin_volumes_Å3": {"Ni": 9.5, "Te": 8.4, "O": 12.0}}, "structure": {"cell": {"a": 8.555, "c": 10.311}, "sites": [["Ni", "18f", 0.0446, 0.2644, 0.2088], ["Te", "3a", 0, 0, 0], ["Te", "3b", 0, 0, 0.5], ["O", "18f", 0.0259, 0.1882, 0.8837], ["O", "18f", 0.0302, 0.2026, 0.3989]], "relaxed_in": "r²SCAN+U (U = 2.4 eV on Ni)", "starting_structure": "a calculated one from the Alexandria database"}, "ground_state": {"method": "r²SCAN+U", "program": "our DFT code", "energy_above_hull_meV_per_atom": 39, "magnetic_order": "antiferromagnetic"}, "notes_on_the_results": {"notes": ["The remaining notes are on the crystal's structure and ground state.", "The crystal lies 39 meV per atom above another structure of this formula, a measured one (COD 2211031) in space group R3."]}, "run_times": {"this_property": ["Our DFT code, r²SCAN+U single point with Bader charges (20 atoms, 196 k-points, spin-polarised): 1.9 min on 16 vCPUs (AMD EPYC)."]}}